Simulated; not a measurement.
{"property": "adsorption energy", "adsorbate": "pyrrole", "adsorbate_name": "pyrrole", "adsorbate_formula": "C4H5N", "surface": "bare CoSi₂(111), ending in a Si–Co–Si trilayer", "series": ["Adsorption of aromatic rings on bare CoSi₂(111), ending in a Si–Co–Si trilayer, changing the ring", "Adsorption of pyrrole on bare silicides and aluminides, changing the compound"], "definition": "The energy of the slab with one adsorbate, less those of the relaxed clean slab and the free adsorbate, so that a negative one means binding. It has no zero-point, thermal or spin–orbit term.", "method": "Plane-wave PAW DFT, with a dipole correction and Gaussian smearing of 0.2 eV, extrapolated to none. r²SCAN+rVV10 relaxed the slabs at a cutoff of 570 eV with a shifted 3×3 mesh. rev-vdW-DF2 and vdW-DF2 each relaxed the lowest structure and its references again, with no search of its own (so a looser form may be lower in it) and with the slab scaled to its own lattice, at 510 eV (570 for vdW-DF2). The free adsorbate is in a box, at Γ with 0.01 eV of smearing, relaxed from a conformer that the learned potential OrbMol chose. The DFT code's cutoffs are the middle of a smooth edge, and its single points have its search for lower electronic states. The slab's runs have no spin.", "slab": "The slab was cut from the bulk crystal, with 3 Si–Co–Si trilayers. The lowest is held at the bulk's places. Its cell has 54 Si and 27 Co, and one adsorbate on one side, which is 0.91 per nm².", "search": "The learned potential PET-MAD with D3 and another learned potential proposed poses from 240 starts and 64 further moves. DFT took a few steps in 10 trials, and went on to relax 4. The search was for the whole molecule, and didn't look for its reactions, whose products may lie much lower. Starts were put in contact, so a barrier may lie between the gas and a structure here.", "known_errors": "This sort of face wasn't checked against measurements. On others r²SCAN+rVV10 mostly bound small adsorbates too strongly, with mean errors of 23% for atoms, radicals and CO on bare metals, 31% for other molecules there and 41% on bare conducting compounds. Against the RPA on its own structures, on Cu, Ru, Mo and TiN, r²SCAN+rVV10 bound molecules more strongly by 0.42 eV on average (44%, in 38 cases), and atoms and radicals by 0.45 eV (12%, in 17). rev-vdW-DF2 did so by 21% and 13%. In 70 random cases, two searches that were at least as thorough as this one differed by over 0.05 eV in five (by up to 1.2 eV, or about 50%), and in a sixth only one of them found a minimum with the molecule whole. So a lower structure is missed in a few per cent or more. In 25 cases, 1.3 to 2 times the area moved the energy by 0.02 eV on average (1%), and 0.19 at most. On ten metallic faces two more held layers moved CO's and O's energies by 0.06 eV on average (2%), and by 0.13 at most.", "adsorption_energy_eV": {"r²SCAN+rVV10": -0.93, "rev-vdW-DF2": -0.76, "vdW-DF2": -0.45}, "agreement": "The 3 functionals agree on the sign. They span 0.48 eV, or 52% of r²SCAN+rVV10's value.", "log10_of_the_desorption_rate_per_s": {"about": "Only an estimate, which takes the binding energy for the barrier. Its prefactor of 1e16 per second is assumed, and could be off by two or three powers of ten. Each 0.1 eV of error in the energy is about another, and r²SCAN+rVV10 mostly binds too strongly, so the true rate is probably higher, and may lie outside the range. A reaction may come first.", "150 °C": {"r²SCAN+rVV10": 5, "range_over_the_functionals": [5, 11]}, "300 °C": {"r²SCAN+rVV10": 8, "range_over_the_functionals": [8, 12]}}, "in_r²SCAN+rVV10": {"geometry": {"about": "A bond here is a distance within 0.4 Å of the sum of two covalent radii, or 0.3 Å with H.", "binding": "1 of its C is bonded to 1 Si of the surface.", "bonds_to_the_surface": {"adsorbate C (which had bonds to 1 C, 1 H and 1 N) to surface Si": {"ang": [2.14], "bond_index_ICOBI": [0.49]}}, "height_of_its_lowest_C_over_the_outermost_Si_ang": 2.09, "its_most_changed_bonds_free_and_adsorbed_ang": {"C–C": [[1.375, 1.431], [1.418, 1.379], [1.374, 1.404]], "C–N": [[1.369, 1.411], [1.369, 1.331]], "N–H": [[1.003, 1.017]]}, "angles_free_and_adsorbed_deg": {"at its bonded C": [[107.6, 121.1, 131.3], [104.5, 117.3, 123.1]]}, "largest_move_in_the_slab_but_for_H_ang": {"Co": 0.11}, "shortest_distance_to_its_periodic_images_ang": 7.08}, "parts_of_the_energy_eV": {"straining_the_slab": 0.06, "straining_the_adsorbate": 0.41, "joining_the_two_in_those_shapes": -1.4}, "rVV10's_term_within_the_whole_eV": -0.37, "bader_charges_e": {"net_on_the_adsorbate's_atoms": 0.07, "at_its_closest_bonds_before_and_after": {"adsorbate C (which had bonds to 1 C, 1 H and 1 N)": [0.39, 0.01], "surface Si": [0.41, 0.73]}}, "dipole_of_the_free_adsorbate_debye": 1.89, "work_function_clean_and_covered_eV": [5.33, 4.17], "other_relaxed_structures": [{"binding": "Its N is bonded to 1 Co of the surface; 2 of its C are each bonded to 1 Si of the surface.", "closest_bonds": ["adsorbate N (which had bonds to 2 C and 1 H) to surface Co, 2.02 Å", "adsorbate C (which had bonds to 1 C, 1 H and 1 N) to surface Si, 1.97 Å"], "energy_from_the_same_zero_eV": -0.92}], "structure": {"about": "In Å, from the slab's nearest atom, with z along the outward normal.", "cell_ang": [[11.259, 0.0, 0.0], [-5.629, 9.75, 0.0], [0.0, 0.0, 29.0]], "adsorbate": ["C -0.55 -1.69 3.24", "C -1.02 -0.51 2.69", "C 0.09 0.19 2.13", "N 1.22 -0.56 2.52", "C 0.84 -1.70 3.09", "H -1.14 -2.49 3.67", "H -2.04 -0.18 2.62", "H 0.18 1.28 2.15", "H 2.15 -0.37 2.15", "H 1.56 -2.46 3.33"], "nearest_atoms_of_the_slab": ["Si 0.00 0.00 0.00", "Si 3.78 0.02 0.03", "Si -3.74 0.01 0.02", "Co 1.91 1.09 -0.68", "Si 1.91 3.25 0.04", "Si 1.88 -3.25 0.04", "Co -1.87 1.10 -0.70", "Si -1.87 3.25 0.03", "Si 1.91 -1.09 -1.38", "Si 0.03 2.18 -1.37", "Co 3.77 -2.17 -0.56", "Co 0.02 -2.17 -0.68", "Si -1.85 -3.24 0.04"]}}, "as_the_other_functionals_relaxed_it": {"rev-vdW-DF2": {"lattice_longer_by_percent": 0.8, "bond_from_its_C_to_Si_ang": 2.2}, "vdW-DF2": {"lattice_longer_by_percent": 3.1, "binding": "No atom of it is within bonding distance of the surface, and it has no ordinary hydrogen bond.", "distance_from_its_C_to_Si_ang": 3.2}}, "orbital_levels_from_the_vacuum_eV": {"about": "An empty level within 1.2 eV of the vacuum is left out.", "r²SCAN+rVV10": {"free_adsorbate": {"highest_filled": -5.29}}}, "runs_below": "They are those on the slab with its adsorbate, and any that ran out of memory. The references' had like inputs, and are left out with their warnings. The first steps were stopped after six on purpose, which the DFT code can call a failure.", "run_times": ["relaxations with a learned potential, and not DFT (91 atoms): 30 s on one shared H100.", "search for poses with the learned potential PET-MAD-S 1.6.0 and D3 (91 atoms): 1,322 s on 16 vCPUs (AMD EPYC).", "r²SCAN+rVV10 first steps from several poses in the DFT code, 3 runs (91 atoms): 978 to 2,640 s each on 8 vCPUs (AMD EPYC, Intel Xeon).", "r²SCAN+rVV10 relaxation, 4 runs (91 atoms): 297 to 1,082 s each on 8 vCPUs (AMD EPYC, Intel Xeon).", "r²SCAN+rVV10 single point, 2 runs (91 atoms): 448 to 1,490 s each on 8 vCPUs (AMD EPYC, Intel Xeon).", "rev-vdW-DF2 relaxation (91 atoms): 383 s on 8 vCPUs (AMD EPYC).", "rev-vdW-DF2 single point (91 atoms): 427 s on 8 vCPUs (Intel Xeon).", "vdW-DF2 relaxation (91 atoms): 2,637 s on 8 vCPUs (Intel Xeon).", "vdW-DF2 single point (91 atoms): 146 s on 8 vCPUs (Intel Xeon)."]}